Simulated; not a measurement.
{"formula": "Ti4NbIn5", "space_group": "P4/mmm", "property": "Bader charges", "method": {"name": "r²SCAN, with Bader's analysis of the density", "program": "our DFT code", "known_error": "In our tests on over 100 crystals, our DFT code's and VASP's mean charges of an element differed by 0.01 e in the median, and by about 0.3 e at most, in perchlorates, where our DFT code's match a calculation with all the electrons."}, "notes": ["Sites are numbered by element in the order of the structure's list, and are given only where an element's atoms differ by 0.05 e or more.", "A Bader charge is not an oxidation state: in a salt it's usually smaller, and in an alloy it also counts how the atoms share the space.", "Our own script averages the atoms' charges, and gives any maximum of the density on a bond between two like atoms of a non-metal or metalloid to those atoms.", "Electrons between the atoms, as in an electride, count as an atom's unless the density has a maximum there."], "caution": "The crystal's structure or ground state is in some doubt; see the notes after the results.", "values": {"mean_charges_e": {"Ti": 0.85, "Nb": 0.44, "In": -0.76}, "charges_of_unlike_sites_e": {"In1": -0.85, "In2": -0.64, "In3": -0.85}, "mean_basin_volumes_Å3": {"Ti": 14.0, "Nb": 18.3, "In": 23.6}}, "structure": {"cell": {"a": 2.975, "c": 21.723}, "sites": [["Ti", "2g", 0, 0, 0.2018], ["Ti", "2g", 0, 0, 0.4006], ["Nb", "1a", 0, 0, 0], ["In", "1d", 0.5, 0.5, 0.5], ["In", "2h", 0.5, 0.5, 0.1019], ["In", "2h", 0.5, 0.5, 0.3012]], "relaxed_in": "r²SCAN", "starting_structure": "a calculated one from the Alexandria database"}, "ground_state": {"method": "r²SCAN", "program": "our DFT code", "energy_above_hull_meV_per_atom": 19, "magnetic_order": "antiferromagnetic"}, "notes_on_the_results": {"notes": ["The remaining notes are on the crystal's structure and ground state.", "Only some starts reach its moments, and DFT often gives such a metal moments that the real one lacks, so this one's may not be real."]}, "run_times": {"this_property": ["Our DFT code, r²SCAN single point with Bader charges (20 atoms, 288 k-points, spin-polarised): 54 s on 16 vCPUs (AMD EPYC)."]}}